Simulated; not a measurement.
{"formula": "VCuGa", "space_group": "I4mm", "property": "Bader charges", "method": {"name": "r²SCAN, with Bader's analysis of the density", "program": "our DFT code", "known_error": "In our tests on over 100 crystals, our DFT code's and VASP's mean charges of an element differed by 0.01 e in the median, and by about 0.3 e at most, in perchlorates, where our DFT code's match a calculation with all the electrons."}, "notes": ["A Bader charge is not an oxidation state: in a salt it's usually smaller, and in an alloy it also counts how the atoms share the space.", "Our own script averages the atoms' charges, and gives any maximum of the density on a bond between two like atoms of a non-metal or metalloid to those atoms.", "Electrons between the atoms, as in an electride, count as an atom's unless the density has a maximum there.", "The remaining notes are on the crystal's structure and ground state.", "r²SCAN can give a metal moments that are too large, or that the real one lacks, and can choose the wrong order."], "caution": "The crystal's structure or ground state is in some doubt; see the notes after the results.", "values": {"mean_charges_e": {"V": 0.72, "Cu": -0.43, "Ga": -0.28}, "mean_basin_volumes_Å3": {"V": 11.6, "Cu": 13.6, "Ga": 14.7}}, "structure": {"cell": {"a": 2.642, "c": 11.429}, "sites": [["V", "2a", 0, 0, 0], ["Cu", "2a", 0, 0, 0.3321], ["Ga", "2a", 0, 0, 0.6727]], "relaxed_in": "r²SCAN", "starting_structure": "a calculated one from the Alexandria database"}, "ground_state": {"method": "r²SCAN", "program": "our DFT code", "energy_above_hull_meV_per_atom": 72, "magnetic_order": "antiferromagnetic"}, "notes_on_the_results": {"notes": ["The remaining notes are on the crystal's structure and ground state.", "In its magnetic order, a distortion strains the crystal by up to 0.3%, which is averaged out in the structure that is given."]}, "run_times": {"this_property": ["Our DFT code, r²SCAN single point with Bader charges (6 atoms, 1,080 k-points, spin-polarised): 2.4 min on 4 vCPUs (Intel Xeon)."]}}